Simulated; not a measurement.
{"formula": "Ca2NiRh3Ga4", "space_group": "P-4m2", "property": "relaxed structure and formation energy", "method": {"name": "r²SCAN", "program": "dft", "known_error": "On alloys and other crystals with few anions or none in our tests, it missed measured formation enthalpies by 0.05 eV per atom and volumes by 1.5% on average. Its competing phases and elements may have used any of our builds. Put on one zero, their energies agreed within 0.13 meV per atom in nine of ten, but about one magnetic run in fifty ended in another state."}, "notes": ["A learned potential took the relaxation's first steps, and DFT finished it. No distortion of lower symmetry was looked for, except any that an order of spins or orbitals brings, so the crystal may be unstable against one.", "The hull is built from a list of measured and predicted phases of these elements, in the same method. Most of those were relaxed by a learned potential and then loosely by DFT, which in a few left the potential's cell as it was.", "In our tests the cohesive energies of 22 transition metals missed by 0.4 eV per atom on average, and a compound carries its elements' errors in proportion.", "The states at the Fermi level are averaged over about 0.1 eV.", "A label such as Rh1 counts that element's sites, in the structure's order.", "The formation energy is relative to fcc Ca, ferromagnetic fcc Ni, fcc Rh and α-Ga.", "Our list of phases has no other structure of this formula, so none was compared."], "values": {"formation_energy_eV_per_atom": -0.677, "energy_above_hull_meV_per_atom": 29, "cohesive_energy_eV_per_atom": 4.33, "band_gap_eV": 0.0, "states_at_fermi_level_per_eV_per_atom": 0.37, "unenhanced_sommerfeld_coefficient_mJ_per_K2_per_mol_of_atoms": 0.88, "density_g_per_cm3": 6.85, "volume_Å3_per_atom": 17.61, "magnetic_order": "none", "dimensions_of_bonding": 3, "is_polar": false, "nearest_neighbours_Å": {"Ni–Ga": 2.43, "Rh–Ga": 2.43, "Ca–Ga": 3.18}, "neighbours": {"Ca": "8 Ga (4 at 3.18 and 4 at 3.34 Å), 6 Rh (4 at 3.19 and 2 at 3.24 Å) and 2 Ni at 3.24 Å", "Ni": "4 Ga at 2.43 Å, 4 Rh at 2.94 Å and 4 Ca at 3.24 Å [distorted cuboctahedron]", "Rh1": "4 Ga at 2.43 Å, 4 Ni at 2.94 Å and 4 Ca at 3.24 Å [distorted cuboctahedron]", "Rh2": "5 Ga (1 at 2.48 and 4 at 2.49 Å) and 4 Ca at 3.19 Å", "Ga1 and Ga2": "4 Rh at 2.49 Å, 4 Ga at 2.94 Å and 4 Ca at 3.34 Å [distorted cuboctahedron]", "Ga3": "2 Ni at 2.43 Å, 3 Rh (2 at 2.43 and 1 at 2.48 Å) and 4 Ca at 3.18 Å"}, "lowest_mixture_of_other_formulas": [{"formula": "CaRh2Ga2", "space_group": "I4/mmm", "share_of_atoms": 0.667, "formation_energy_eV_per_atom": -0.777, "structure_is_from": "OQMD"}, {"formula": "CaNi3Ga2", "space_group": "P6/mmm", "share_of_atoms": 0.2, "formation_energy_eV_per_atom": -0.461, "structure_is_from": "OQMD"}, {"formula": "CaRhGa2", "space_group": "Pnma", "share_of_atoms": 0.133, "formation_energy_eV_per_atom": -0.718, "structure_is_from": "OQMD"}], "energy_above_that_mixture_meV_per_atom": 29}, "structure": {"cell": {"a": 4.154, "c": 10.205}, "sites": [["Ca", "2g", 0, 0.5, 0.2435], ["Ni", "1a", 0, 0, 0], ["Rh", "1b", 0.5, 0.5, 0], ["Rh", "2g", 0, 0.5, 0.6339], ["Ga", "1c", 0.5, 0.5, 0.5], ["Ga", "1d", 0, 0, 0.5], ["Ga", "2g", 0, 0.5, 0.8766]], "relaxed_in": "r²SCAN", "before_relaxation": {"source": "a calculated one from the Alexandria database", "space_group": "P-4m2", "cell": {"a": 4.147, "c": 10.546}, "sites": [["Ca", "2g", 0, 0.5, 0.2422], ["Ni", "1a", 0, 0, 0], ["Rh", "1b", 0.5, 0.5, 0], ["Rh", "2g", 0, 0.5, 0.6368], ["Ga", "1c", 0.5, 0.5, 0.5], ["Ga", "1d", 0, 0, 0.5], ["Ga", "2g", 0, 0.5, 0.8752]]}}, "notes_on_the_results": {"notes": ["No lower state came from starting with parallel spins."]}, "run_times": {"relaxation_and_ground_state": ["The learned potential PET-OMat, first guess at the structure, which DFT may not use (10 atoms): 15 s on 4 vCPUs (AMD EPYC).", "r²SCAN single point, 5 runs (10 atoms): from 13 s (196 k-points, light settings) to 27 s (486 k-points) on 4 vCPUs (AMD EPYC), summing to 1.7 min.", "r²SCAN relaxation, 2 runs (10 atoms): 11 s (486 k-points, 4 steps) and 12 s (256 k-points, 5 steps) on 16 vCPUs (AMD EPYC).", "r²SCAN single point with band energies (10 atoms, 256 k-points, bands at 126 k-points): 18 s on 16 vCPUs (AMD EPYC).", "Together these used 19 vCPU-minutes."]}}